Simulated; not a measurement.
{"formula": "TlHS4", "space_group": "P-1", "property": "band gap", "method": {"name": "HSE06, without phonons or spin–orbit coupling, but for the values that name the coupling", "program": "dft", "known_error": "In our tests on 150 semiconductors to which it gave 1 to 4 eV, HSE06 missed the measured gap by 0.3 eV on average, and was up to about 1 eV too narrow in ionic ones."}, "notes": ["HSE06's band edges were sought on its k-mesh, at points where the ground state's bands lie at or near their edges, and where its own levels pointed to a narrower gap. So a place that symmetry doesn't fix is usually taken from those bands, and is only rough.", "The change that spin–orbit coupling makes to the gap is from HSE06 made self-consistent with it.", "Coordinates of k are in the reciprocal axes of the conventional cell."], "caution": "The crystal's structure or ground state is in some doubt; see the notes after the results.", "structure": {"cell": {"a": 5.842, "b": 6.462, "c": 9.324, "alpha": 79.46, "beta": 77.22, "gamma": 57.38}, "sites": [["Tl", "2i", 0.2651, 0.274, 0.2931], ["H", "2i", 0.0992, 0.8444, 0.142], ["S", "2i", 0.1781, 0.1652, 0.6396], ["S", "2i", 0.3116, 0.8676, 0.0606], ["S", "2i", 0.4119, 0.3198, 0.6265], ["S", "2i", 0.3812, 0.4268, 0.828]], "relaxed_in": "r²SCAN+rVV10", "starting_structure": "a calculated one from the Alexandria database"}, "values": {"band_gap_eV": 2.45, "gap_type": "indirect", "valence_top_at": "zone-boundary point k = (0, 0.5, 0)", "conduction_bottom_at": "Γ", "least_direct_gap_eV": 2.72, "least_direct_gap_at": "near k = (−0.03, 0.46, 0.11)", "band_gap_with_spin_orbit_eV": 2.42, "least_direct_gap_with_spin_orbit_eV": 2.72}, "ground_state": {"method": "r²SCAN+rVV10", "program": "dft", "energy_above_hull_meV_per_atom": 49, "band_gap_eV": 1.76, "band_gap_with_spin_orbit_eV": 1.74, "magnetic_order": "none"}, "notes_on_the_results": {"notes": ["The remaining notes are on the crystal's structure and ground state.", "The crystal's relaxation moved far from the starting structure."]}, "run_times": {"this_property": ["HSE06 single point with band energies, 2 runs (12 atoms): 14 s (18 k-points, bands at 3 k-points) and 22 s (40 k-points, bands at 11 k-points) on 16 vCPUs (Intel Xeon).", "HSE06+SOC single point with band energies (12 atoms, 18 k-points, bands at 3 k-points): 85 s on 16 vCPUs (Intel Xeon).", "Together these used 32 vCPU-minutes."]}}